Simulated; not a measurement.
{"material": "amorphous Ta₅₇Hf₂₉Al₁₄ oxide", "family": "optical oxide films and glasses", "design": {"base": "Ta", "second": "Al", "second_percent": 14, "third": "Hf", "third_percent": 29, "fourth": null, "fourth_percent": 0}, "nominal_atomic_percent": {"Al": 4.35, "Hf": 9.02, "O": 68.9, "Ta": 17.73}, "method": "One cell of this glass, which learned potentials quenched from the melt and DFT then relaxed. One cell's values scatter about the glass's. Springs kept the hot anions from pairing. So fast a quench leaves more disorder than a real glass has, and the composition may really crystallise or unmix. VASP then calculated the cells in r²SCAN+rVV10 at one k-point, without spin. A cell counts as relaxed if no force is over 0.15 eV/Å. A learned potential proposes how the ions follow a strain or a field, and directions in which it slides are pinned. That can leave one cell's modulus a fifth too high. The moduli are Voigt's averages, an upper bound. Neighbours are counted within 1.32 times the cation's usual distance to its three nearest anions, and their means are over the cations. The mean bond length averages each kind of bond's median. The formation energy is from the elements' crystals and molecules, whose runs had their own cutoff and k-meshes, with no correction. The electrons' responses are plain r²SCAN's. The spectrum is of independent electrons on a finer mesh, with the empty bands raised by HSE06's shift. Tauc's line is fitted where α is 30,000 to 200,000 per cm, and no gap is given where it ends well below the cells' lowest transitions. The index is at 633 nm, from ε∞ in a finite field, with that spectrum's dispersion.", "check_against_measurements": {"summary": "Against measurements on dense films and bulk glasses of oxides and oxynitrides, this method's mean error, and its root-mean-square error in a change, were: density 1% low and 5% (45 cases); Young's modulus 18% low and 21% (29 cases); index 1% high and 3% (34 cases); dielectric constant κ 3% low and 37% (76 cases); Tauc gap 13% low and 23% (31 cases, and 1 with no value). Over amorphous materials of all sorts, they were 1% high and 2% for 50 bond lengths, and 1% high and 13% for 53 coordination numbers. No formation energy or thermal conductivity was compared.", "properties": {"density": {"bar": "met", "least_change_taken_as_resolved": "12%"}, "Young's modulus": {"bar": "missed, with an error in a change of 21% (23% among films), against a bar of 11% and 64% for predicting no change", "least_change_taken_as_resolved": "26%"}, "refractive index": {"bar": "missed, with an error in a change of 4.1% among films, against a bar of 3.5% and 19% for predicting no change", "least_change_taken_as_resolved": "7%"}, "dielectric constant κ": {"bar": "missed, with an error in a change of 37% (45% among films), against a bar of 15% and 90% for predicting no change", "least_change_taken_as_resolved": "57%"}, "Tauc gap": {"bar": "missed, with an error in a change of 23%, against a bar of 9% and 39% for predicting no change", "least_change_taken_as_resolved": "26%"}, "mean bond length": {"bar": "missed, with an error in a change of 2.7% among films, against a bar of 2% and 22% for predicting no change", "least_change_taken_as_resolved": "4%"}, "mean coordination number": {"bar": "missed, with an error in a change of 13% (15% among films), against a bar of 10% and 69% for predicting no change", "least_change_taken_as_resolved": "17%"}}}, "atoms_in_the_cell": {"Al": 4, "Hf": 9, "O": 69, "Ta": 18}, "density_g_per_cm3": 7.747, "youngs_modulus_gpa": 111.74, "mean_coordination": 5.742, "mean_bond_length_angstrom": 2.004, "formation_energy_ev_per_atom": -3.228, "static_dielectric_constant": 16.319, "refractive_index": 2.058, "tauc_gap_ev": 4.833, "bulk_modulus_gpa": 88.624, "shear_modulus_gpa": 43.315, "electronic_dielectric_constant": 4.086, "hse06_gap_between_levels_at_gamma_ev": 4.687, "failures": [], "structure_from_the_learned_potential": {"cubic_cell_side_angstrom": 10.995, "positions_angstrom": {"Al": [[7.553, 0.686, 2.033], [9.348, 5.841, 8.945], [4.755, 2.848, 6.304], [1.667, 9.576, 7.672]], "Hf": [[1.271, 10.422, 3.419], [2.025, 6.663, 8.977], [5.773, 3.646, 1.961], [2.053, 6.953, 5.245], [8.917, 3.589, 0.202], [5.145, 10.61, 7.339], [8.678, 9.438, 4.225], [1.529, 9.793, 0.076], [6.738, 8.744, 1.51]], "O": [[5.81, 1.72, 5.386], [6.789, 6.745, 1.27], [3.088, 10.289, 6.877], [7.254, 10.815, 3.6], [7.638, 2.972, 9.793], [0.78, 6.856, 3.573], [1.371, 2.598, 7.588], [3.332, 10.849, 3.357], [9.36, 1.562, 3.652], [2.386, 3.936, 1.732], [3.595, 7.03, 10.32], [7.712, 4.367, 1.667], [2.033, 4.854, 9.774], [0.923, 8.345, 6.608], [10.621, 3.535, 1.512], [1.774, 8.799, 9.27], [6.218, 8.351, 10.496], [0.392, 0.042, 1.625], [10.594, 3.363, 9.966], [10.748, 3.537, 5.23], [9.413, 6.878, 2.107], [9.339, 4.636, 3.595], [2.388, 5.101, 4.429], [3.056, 2.596, 5.408], [4.853, 4.556, 5.697], [0.179, 0.194, 10.18], [6.976, 2.144, 2.919], [4.18, 7.242, 4.754], [7.754, 5.771, 4.926], [1.213, 2.262, 3.355], [4.959, 4.921, 0.671], [3.176, 10.848, 0.348], [2.602, 6.45, 7.153], [10.934, 6.601, 8.608], [1.166, 0.251, 7.978], [4.822, 8.733, 8.106], [5.923, 3.448, 7.599], [8.491, 0.0, 5.744], [8.951, 5.386, 10.514], [8.805, 1.358, 0.921], [10.538, 9.397, 3.646], [5.309, 9.88, 5.391], [10.062, 9.64, 7.744], [8.525, 7.302, 8.295], [1.233, 0.434, 5.192], [6.26, 6.987, 6.652], [6.246, 10.836, 1.08], [8.879, 8.227, 5.76], [10.589, 8.847, 0.41], [5.974, 5.395, 3.294], [10.486, 6.152, 6.014], [2.323, 8.837, 4.432], [0.8, 6.021, 0.764], [8.866, 4.602, 7.65], [5.217, 0.213, 9.327], [7.138, 9.612, 7.763], [7.463, 7.946, 3.385], [8.482, 9.886, 1.739], [5.16, 2.314, 0.541], [4.445, 3.112, 3.285], [4.997, 8.769, 2.444], [9.593, 1.583, 8.211], [4.092, 1.472, 7.29], [6.07, 6.09, 9.166], [7.09, 1.092, 7.646], [8.181, 2.978, 5.831], [8.63, 10.54, 9.877], [1.719, 8.761, 1.791], [1.773, 2.304, 10.436]], "Ta": [[10.077, 7.829, 7.099], [4.854, 0.579, 0.05], [2.701, 3.483, 3.663], [5.641, 6.043, 5.111], [9.761, 10.653, 0.479], [10.457, 2.979, 3.392], [5.307, 6.508, 10.794], [7.503, 1.433, 4.774], [0.478, 1.848, 9.071], [1.272, 4.008, 0.244], [4.167, 9.335, 4.035], [7.601, 2.925, 7.946], [2.263, 1.175, 6.565], [9.32, 4.729, 5.65], [7.915, 5.998, 2.834], [6.438, 7.852, 8.31], [8.648, 10.873, 8.01], [0.267, 7.374, 1.894]]}}, "structure_relaxed_by_dft": {"cubic_cell_side_angstrom": 10.92, "positions_angstrom": {"Al": [[7.571, 0.695, 2.158], [9.323, 5.727, 8.902], [4.662, 2.855, 6.297], [1.387, 9.559, 7.632]], "Hf": [[1.296, 10.446, 3.365], [2.062, 6.69, 8.942], [5.713, 3.593, 2.029], [2.118, 6.944, 5.239], [8.797, 3.558, 0.165], [5.018, 10.489, 7.338], [8.705, 9.357, 4.126], [1.534, 9.827, 0.066], [6.731, 8.698, 1.533]], "O": [[5.622, 1.771, 5.269], [6.732, 6.681, 1.296], [2.954, 10.206, 6.965], [7.132, 10.68, 3.682], [7.579, 2.83, 9.684], [0.878, 6.813, 3.535], [1.354, 2.672, 7.555], [3.344, 10.831, 3.256], [9.231, 1.323, 3.559], [2.217, 4.03, 1.819], [3.55, 7.124, 10.37], [7.632, 4.297, 1.647], [2.15, 4.884, 9.754], [0.926, 8.248, 6.503], [10.492, 3.445, 1.444], [1.649, 8.777, 9.211], [6.265, 8.287, 10.425], [0.406, 0.084, 1.576], [10.483, 3.556, 9.801], [10.723, 3.395, 5.076], [9.358, 6.864, 2.161], [9.271, 4.494, 3.525], [2.367, 5.064, 4.507], [2.975, 2.587, 5.423], [4.8, 4.567, 5.72], [0.137, 0.294, 10.116], [6.906, 2.127, 3.017], [4.198, 7.235, 4.712], [7.76, 5.704, 4.896], [1.182, 2.085, 3.271], [4.838, 4.887, 0.749], [3.243, 10.808, 0.154], [2.682, 6.46, 7.138], [10.901, 6.476, 8.538], [1.052, 0.348, 7.953], [4.783, 8.639, 8.126], [5.899, 3.376, 7.546], [8.629, 10.785, 5.704], [8.718, 5.377, 10.437], [8.693, 1.368, 0.901], [10.568, 9.219, 3.486], [5.229, 9.873, 5.396], [10.135, 9.519, 7.691], [8.502, 7.209, 8.228], [1.186, 0.389, 5.2], [6.265, 6.937, 6.656], [6.256, 10.773, 1.143], [8.889, 8.115, 5.65], [10.493, 8.827, 0.409], [5.947, 5.318, 3.315], [10.494, 6.028, 5.94], [2.346, 8.843, 4.392], [0.701, 6.068, 0.702], [8.819, 4.523, 7.566], [5.482, 0.307, 9.218], [7.099, 9.54, 7.706], [7.38, 7.885, 3.399], [8.47, 9.864, 1.843], [5.181, 2.324, 0.538], [4.302, 3.093, 3.27], [4.949, 8.68, 2.363], [9.459, 1.58, 8.121], [4.042, 1.452, 7.29], [5.932, 6.03, 9.15], [7.116, 1.06, 7.19], [8.145, 2.94, 5.714], [8.582, 10.432, 9.741], [1.767, 8.771, 1.748], [1.679, 2.373, 10.411]], "Ta": [[10.034, 7.663, 7.008], [4.954, 0.597, 0.0], [2.575, 3.456, 3.686], [5.64, 6.024, 5.121], [9.653, 10.593, 0.41], [10.326, 2.771, 3.27], [5.229, 6.462, 10.812], [7.343, 1.31, 4.911], [0.433, 1.952, 9.023], [1.222, 4.128, 0.251], [4.165, 9.308, 3.965], [7.602, 2.877, 7.839], [2.214, 1.168, 6.568], [9.315, 4.615, 5.548], [7.871, 5.916, 2.819], [6.425, 7.784, 8.351], [8.641, 10.729, 7.816], [0.279, 7.435, 1.932]]}}, "run_times": ["melt and quench on the learned potential PET-MAD-S 1.6 (with VASP's single points, to correct its pressure), 6 runs (99 to 100 atoms): 5,559 to 10,514 s each on 4 vCPUs (AMD EPYC).", "r²SCAN+rVV10 relaxation in VASP, 6 runs (99 to 100 atoms): 1,130 to 2,245 s each on 16 vCPUs (AMD EPYC, Intel Xeon).", "r²SCAN response to a field in VASP, 4 runs (99 to 100 atoms): 1,263 to 3,988 s each on 16 vCPUs (AMD EPYC, Intel Xeon).", "r²SCAN+rVV10 force constants in VASP, 4 runs (99 to 100 atoms): 452 to 1,654 s each on 16 vCPUs (AMD EPYC, Intel Xeon).", "r²SCAN+rVV10 elastic constants in VASP, 5 runs (99 to 100 atoms): 770 to 1,609 s each on 16 vCPUs (AMD EPYC, Intel Xeon).", "HSE06 levels in VASP, 4 runs (99 to 100 atoms): 280 to 321 s each on 16 vCPUs (AMD EPYC).", "r²SCAN optical spectrum in VASP, 4 runs (99 to 100 atoms): 437 to 731 s each on 16 vCPUs (AMD EPYC, Intel Xeon).", "r²SCAN+rVV10 elastic constants in VASP, with no result: 1,531 s on 16 vCPUs (AMD EPYC)."]}